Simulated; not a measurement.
{"property": "XPS core-level shifts at a defect", "host": "silicon", "formula": "Si", "space_group": "Fd-3m", "defect": "B on a site of Si next to a vacancy of Si", "symbol": "B_Si–v_Si(+1)", "charge": 1, "series": ["Core-level shifts of the host's atoms around a guest on a site of Si next to a vacancy of Si in silicon"], "method": "Every value is calculated by DFT, and not measured, in the plane-wave PAW program VASP 6.6.1. The cell has 216 sites, on a lattice from r²SCAN in our DFT code, with one mean-value k-point, a cutoff of 320 eV and the PAW files B_GW and Si_GW. The start is the lowest state of this charge in an earlier search of many sites, shapes and spins, in r²SCAN and HSE06. Its relaxation is in the meta-GGA r²SCAN, as a closed shell. That state's bonds, charges and core levels are used to choose at most three atoms, within 5.5 Å of the defect. On that structure, r²SCAN, the screened hybrid HSE06 and the GGA PBEsol give each one's binding energy as the difference of two total energies (ΔSCF), without and with a whole core hole. Its electron leaves the cell, the valence electrons relax, and the atoms and the other core electrons are held. The hole has no spin, and there is no spin–orbit coupling. Such an energy holds a constant of the PAW file, so only its shift is given, from a reference in the same supercell. Our own code aligns each cell with the perfect one by its far atoms' core levels, and takes out the potential of a charged defect's images, as Kumagai and Oba's point charges (Phys. Rev. B 89, 195205) in the crystal's calculated static permittivity. The warm-ups start from neutral atoms' density, which in a charged cell draws a harmless warning from VASP's mixer (BRMIX).", "definitions": "A positive shift is to a higher binding energy. It's that between two peaks of one sample, with one Fermi level, in the limit of few defects. A defect that moves the Fermi level also moves all the peaks together, which isn't counted. A charged defect's own potential is counted, with no screening by free carriers or by a nearby defect of the other sign. The initial-state part is from the Kohn–Sham core level in the ground state, and the screening part is the rest, which is negative where the electrons screen the hole better than at the reference. The final state is the one that an SCF with a closed shell reached, and there are no satellites, widths or intensities. Few atoms lie beside a dilute defect, so a shift doesn't show that its peak could be seen. A small v is a vacancy.", "lab_check": "This method missed its lab check, whose mark was a mean miss of 25%. On 36 shifts of a host's atom with one or two known bonds changed, r²SCAN's mean miss was 0.63 eV, or 56% of the measured shifts' mean size (59% in HSE06 and 52% in PBEsol). Of the 34 that were measured at 0.3 eV or more, it gave 33 the right sign and 1 almost no shift, but it gave the smaller shift of Si–H in silicon the wrong sign. All are lines of O, C, Si, Ge or As, so no metal's line was checked, and none was measured at a lone defect in a bulk crystal. They are of the same bond at a surface, at an interface or in a film, where its strain, screening and charge differ. Our shift was too large in 13 of the 14 where our defect was charged (mostly O–H), and too small in 15 of the 22 where it was neutral. On 6 shifts between two forms of a guest, mostly in heavily doped or implanted samples, r²SCAN's mean miss was 2.55 eV (89%), with every sign right. Most of that miss is from two shifts in SiO₂ between forms of opposite charge, which it made about 2.5 times too large.", "known_error": "In our tests in r²SCAN, a cell about twice as large moved 35 shifts at 16 charged defects by a mean 0.02 eV (1.5% of their mean size) and at most 0.08, and 12 shifts at 6 neutral ones by a mean 0.04 eV (6%) and at most 0.15, at a deep defect in silicon. A cutoff of 600 eV with harder PAW files for the light elements moved 20 shifts by a mean 0.01 eV (0.7%). Like atoms' core levels in the perfect cells differ by up to 0.04 eV, and mostly by under 0.01, so a shift of under 0.1 eV means little. Searching 61 defects again, with three times the random moves, found a lower state at 7 of their 183 stable charges (4%).", "notes": ["With one k-point, atoms that should be alike beside a deep defect in silicon can differ in their places and shifts, and the most shifted of them is the one given. ", "In our test on one pair of gas molecules, the frozen core of this PAW file for B made the B 1s shift 7% larger than all-electron ΔSCF's in PySCF.", "In our tests on a few gas molecules, the frozen core of this PAW file for Si made Si 2p shifts about 10% larger than all-electron ΔSCF's in PySCF with bonds to F or Cl, and about 20% with bonds to O."], "lines": [{"line": "B 1s", "atom": "B1", "which": "the defect's own B", "neighbours_in_r²SCAN": "3 Si at 2.04 Å", "against": "the line of B_Si(-1) in the same crystal", "no_value": {"r²SCAN": "With the core hole, a level was partly filled."}}, {"line": "Si 2p", "atom": "Si2", "which": "the Si whose bonds the defect changes most, or one of several such, which is on or near a site of its own, 2.0 Å from the nearest part of the defect", "neighbours_in_r²SCAN": "1 B at 2.04 Å and 3 Si at 2.38 to 2.39 Å", "against": "the line of Si in the perfect crystal", "shift_eV": {"r²SCAN": 0.22, "HSE06": 0.24, "PBEsol": 0.2}, "agreement_between_methods": "The three methods agree on the sign. They span 0.04 eV, or 18% of their mean size.", "parts_in_r²SCAN_eV": {"initial_state": 0.18, "screening": 0.04}, "alignment_and_images_included_in_r²SCAN_eV": 0.1, "reference_sites_in_r²SCAN": [{"neighbours": "4 Si at 2.36 Å"}]}, {"line": "Si 2p", "atom": "Si6", "which": "of the Si at and around the defect, the one with the largest initial-state shift, which is on or near a site of its own, 2.3 Å from the nearest part of the defect", "neighbours_in_r²SCAN": "3 Si at 2.34 to 2.36 Å", "against": "the line of Si in the perfect crystal", "no_value": {"r²SCAN": "With the core hole, the far atoms feel about half of the usual charge or less, by a rough test of ours. So unless a filled defect level is only polarised, the valence band may have given the defect much of an electron, leaving a hole spread over the cell, whose energy this cell can't give."}}], "structure_in_r²SCAN": {"shape": "One B lies 0.56 Å from a 4-fold site of Si, with 3 Si at 2.04 Å. A 4-fold site of Si is empty, 2.91 Å from the B.", "largest_force_eV_per_Å": 0.03, "triplet_above_the_closed_shell_at_this_structure_and_k_point_eV": 0.56, "nearest_and_most_shifted_atoms": {"columns": "atom, x, y and z (Å from the defect's middle), and initial-state shift (eV; B 1s and Si 2p) from its own site in the perfect crystal, or for one of the defect's own atoms from its reference", "rows": ["B1 0.842 0.841 -0.841 +1.56", "Si2 1.793 -0.685 -1.793 +0.18", "Si3 -0.685 1.794 -1.793 +0.18", "Si4 1.793 1.793 0.685 +0.18", "Si5 0.424 -2.199 2.197 +0.74", "Si6 -2.198 -2.200 -0.425 +0.74", "Si7 -2.202 0.429 2.202 +0.74", "Si8 3.240 0.545 -3.240 +0.19", "Si9 3.241 3.241 -0.545 +0.19", "Si10 0.545 3.241 -3.241 +0.19", "Si11 1.829 -0.817 3.504 +0.34", "Si12 -3.504 -0.816 -1.829 +0.34", "Si13 1.830 -3.506 0.816 +0.34", "Si14 -0.816 -3.506 -1.830 +0.34", "Si15 -3.506 1.830 0.816 +0.34", "Si16 -0.816 1.830 3.506 +0.34"]}, "references": {"B_Si(-1)": "One B lies on a 4-fold site of Si, with 4 Si at 2.08 Å."}, "primitive_cell_Å": ["0.0000 2.7221 -2.7221", "-2.7221 -2.7221 0.0000", "0.0000 2.7221 2.7221"], "supercell_matrix": [[-3, -6, -3], [-3, 0, 3], [-3, 0, -3]], "nearest_image_Å": 16.3}, "run_times": ["r²SCAN relaxation in VASP, with core levels and a triplet's single point, 2 runs (215 to 216 atoms): 793 to 920 s each on 16 vCPUs (AMD EPYC).", "r²SCAN relaxation of the perfect cell in VASP, with core levels and Bader charges (216 atoms): 466 s on 16 vCPUs (AMD EPYC).", "r²SCAN single point in VASP, and its Bader charges in critic2 (216 atoms): 447 s on 16 vCPUs (Intel Xeon).", "r²SCAN single points without a core hole and with each, in VASP, from a semilocal warm-up, 3 runs (215 to 216 atoms): 488 to 3,489 s each on 16 vCPUs (AMD EPYC, Intel Xeon).", "HSE06 single point without a core hole, in VASP, from a semilocal warm-up, 2 runs (215 to 216 atoms): 1,251 to 1,256 s each on 16 vCPUs (AMD EPYC).", "HSE06 single point with a core hole, in VASP, from a semilocal warm-up, 2 runs (215 to 216 atoms): 870 to 1,389 s each on 16 vCPUs (AMD EPYC).", "PBEsol single points without a core hole and with each, in VASP, from a semilocal warm-up, 2 runs (215 to 216 atoms): 297 to 742 s each on 16 vCPUs (AMD EPYC, Intel Xeon).", "PBEsol single point without a core hole, in VASP, from a semilocal warm-up (216 atoms): 156 s on 16 vCPUs (AMD EPYC)."]}